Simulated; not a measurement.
{"formula": "Sc3RuGa2Al3", "space_group": "P-62m", "property": "relaxed structure and formation energy", "method": {"name": "r²SCAN", "program": "dft", "known_error": "On alloys and other crystals with few anions or none in our tests, it missed measured formation enthalpies by 0.05 eV per atom and volumes by 1.5% on average. Its competing phases and elements may have used any of our builds. Put on one zero, their energies agreed within 0.13 meV per atom in nine of ten, but about one magnetic run in fifty ended in another state."}, "notes": ["A learned potential took the relaxation's first steps, and DFT finished it. No distortion of lower symmetry was looked for, except any that an order of spins or orbitals brings, so the crystal may be unstable against one.", "The hull is built from a list of measured and predicted phases of these elements, in the same method. Most of those were relaxed by a learned potential and then loosely by DFT, which in a few left the potential's cell as it was.", "In our tests the cohesive energies of 22 transition metals missed by 0.4 eV per atom on average, and a compound carries its elements' errors in proportion.", "The states at the Fermi level are averaged over about 0.1 eV.", "Our list of phases has no other structure of this formula, so none was compared."], "structure": {"cell": {"a": 6.634, "c": 4.151}, "sites": [["Sc", "3f", 0.4188, 0, 0], ["Ru", "1a", 0, 0, 0], ["Ga", "2d", "1/3", "2/3", 0.5], ["Al", "3g", 0.7649, 0, 0.5]], "relaxed_in": "r²SCAN", "before_relaxation": {"source": "a guess, made by putting other elements into another crystal's structure, and relaxing or resizing it with learned potentials", "space_group": "P-62m", "cell": {"a": 6.651, "c": 4.102}, "sites": [["Sc", "3f", 0.4197, 0, 0], ["Ru", "1a", 0, 0, 0], ["Ga", "2d", "1/3", "2/3", 0.5], ["Al", "3g", 0.7638, 0, 0.5]]}}, "values": {"formation_energy_eV_per_atom": -0.723, "energy_above_hull_meV_per_atom": 0, "cohesive_energy_eV_per_atom": 4.59, "band_gap_eV": 0.0, "states_at_fermi_level_per_eV_per_atom": 0.42, "unenhanced_sommerfeld_coefficient_mJ_per_K2_per_mol_of_atoms": 1.0, "density_g_per_cm3": 4.79, "volume_Å3_per_atom": 17.58, "magnetic_order": "none", "dimensions_of_bonding": 3, "is_polar": false, "nearest_neighbours_Å": {"Ga–Al": 2.6, "Ru–Al": 2.6, "Sc–Ru": 2.78}, "neighbours": {"Sc": "1 Ru at 2.78 Å, 4 Ga at 2.88 Å, 6 Al (2 at 3.10 and 4 at 3.18 Å) and 4 Sc at 3.45 Å", "Ru": "6 Al at 2.60 Å and 3 Sc at 2.78 Å", "Ga": "3 Al at 2.60 Å and 6 Sc at 2.88 Å", "Al": "2 Ru at 2.60 Å, 2 Ga at 2.60 Å, 2 Al at 2.70 Å and 6 Sc (2 at 3.10 and 4 at 3.18 Å)"}, "shortest_distances_of_other_pairs_Å": {"Ga–Ga": 3.83}, "lowest_mixture_of_other_formulas": [{"formula": "Sc2RuAl3", "space_group": "P6_3/mmc", "share_of_atoms": 0.333, "formation_energy_eV_per_atom": -0.698, "structure_is_from": "the Materials Project"}, {"formula": "Sc2Ga2Al", "space_group": "P4/mbm", "share_of_atoms": 0.278, "formation_energy_eV_per_atom": -0.663, "structure_is_from": "Alexandria"}, {"formula": "ScGa", "space_group": "Cmcm", "share_of_atoms": 0.222, "formation_energy_eV_per_atom": -0.683, "structure_is_from": "the Materials Project"}, {"formula": "RuAl2", "space_group": "Fddd", "share_of_atoms": 0.167, "formation_energy_eV_per_atom": -0.769, "structure_is_from": "the Materials Project"}], "energy_above_that_mixture_meV_per_atom": -27}, "notes_on_the_results": {"notes": ["The formation energy is relative to hcp Sc (ferromagnetic in r²SCAN, unlike the real metal; the moments lower that metal by about 40 meV per Sc atom), hcp Ru, α-Ga and fcc Al.", "The relaxed crystal is itself among the listed phases, one built by analogy with a form of Sc₃RuAl₃Si₂.", "No lower state came from starting with parallel spins."]}, "run_times": {"relaxation_and_ground_state": ["The learned potential PET-MAD, first guess at the structure, which DFT may not use (9 atoms): 12 s on 4 vCPUs (AMD EPYC).", "r²SCAN single point, 5 runs (9 atoms): from 7 s (243 k-points, light settings) to 16 s (768 k-points) on 4 vCPUs (AMD EPYC), summing to 57 s.", "r²SCAN relaxation (9 atoms, 324 k-points, 5 steps): 18 s on 4 vCPUs (AMD EPYC).", "r²SCAN single point with band energies (9 atoms, 360 k-points, bands at 134 k-points): 7 s on 16 vCPUs (AMD EPYC).", "Together these used 7.7 vCPU-minutes."]}}